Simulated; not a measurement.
{"material": "amorphous SiO₂/largely crystalline HfO₂ with an oxide layer of Pr, at 3.6×10¹⁴ cations/cm²", "family": "thinner and thicker dipole layers between amorphous silica and largely crystalline hafnia", "design": {"dopant": "Pr", "codopant": null, "share": 50, "cations": 4}, "added_cations_1e14_per_cm2": {"Pr": 3.63}, "method": "Learned potentials made this structure. NEP89 quenched the two films, and PET-MAD relaxed them, and then, with every mass set to 25 u, melted the middle of the stack at 5000 K, held it at 3200 K for 4.5 ps, cooled it to 1400 K in 9 ps and then to 100 K, and relaxed it. r²SCAN in our DFT code at 500 eV (PAW, Γ point, dipole correction) then relaxed it for up to 12 steps, towards 0.12 eV/Å. Atoms tagged 0 stayed where the potentials put them, and those tagged 2 moved as one body. The undoped stacks' and crystalline oxides' values were calculated beforehand in our DFT code, with the same PAW files. A threshold shift is the vacuum step of a blank, which is the same stack with a layer of HfO₂, less this stack's. The learned potential is poor for open 4f shells, so it melted La in place of Pr, and only the DFT relaxation tells the two apart. There Pr is trivalent, with its 4f electrons held in the core, so their levels are left out of the gap. The blank's layer has as many cations as this one. What HSE06 adds to the blank is taken from a blank with eight. No cell was tested for whether bonds still join the silica to the hafnia.", "check_against_measurements": "At this dose the method failed its check. With La, Al and Y, mean shifts from the blank were 0.165 V off, where predicting no shift gives 0.166, though the three came out in the measured order. From the stack with no layer, which wasn't the check's zero, they were 0.05 V off. The measured values were interpolated or scaled from other doses, and the other elements and quantities are unchecked at this one. No measured shift was compared for Pr.", "limits": "There is no silicon channel, gate metal or fixed charge, and the layer was put at the interface by hand. The potentials have no explicit long-range electrostatics. PET-MAD's energies favour large dipoles more than r²SCAN's do, so it probably exaggerates differences between layers. The slab's free faces can set its gap. The melt's height is fixed by an assumed volume for each oxide, which the added thickness mostly repeats.", "note": "This is one small glass. Its step scatters from glass to glass by 0.6 to 1.2 V, depending on the layer, so only the mean of many is a prediction. A state's shares are as our DFT code divides it among the atoms, and another division would give other shares.", "caution": "Some of these results are doubtful; see the notes after them.", "zero_of_the_shifts": "The blank only adds HfO₂ to HfO₂, which should shift nothing, yet its vacuum step lies 0.21 ± 0.05 V from that of the stack with no layer, for an unknown cause. So the zero of these shifts is unsure by about that much, and those from the blank were mostly more negative than the measured ones.", "threshold_shift_of_all_cells_V": {"mean": -0.309, "standard_error": 0.072, "cells": 127, "mean_from_the_stack_with_no_layer": -0.095}, "r2SCAN": {"vacuum_step_hafnia_less_silica_eV": -0.644, "slab_gap_eV": 4.173, "highest_filled_state_shares": {"Si": 0.0, "O": 0.95, "Hf": 0.04, "Pr": 0.0}, "lowest_empty_state_shares": {"Si": 0.0, "O": 0.39, "Hf": 0.55, "Pr": 0.05}, "threshold_shift_V": -1.315, "largest_force_left_eV_per_angstrom": 0.465, "dopants": {"Pr": {"effective_coordination_number": 5.97, "oxygen_bond_angstrom": 2.459, "share_of_its_oxygens_on_Si": 0.5, "share_of_its_oxygens_on_Hf": 0.71}}, "Si_O_Si_bridges": 40, "oxygens_on_one_Si": 16, "O_O_bonds": 0}, "structure_from_the_learned_potentials": {"cell_angstrom": [10.5, 10.5, 28.0], "elements": "Si Si Si O Si O Si O O O O Si Si Si Si O O Si O Si Si O O Si O Si O O Si O O Si O Si O Si Si O Si Si Si O O O O O O O O Si O O O O Si O O O O O O O O O O O O O O O O O O Hf Hf O O O O O O O O O Hf O O O O O O O O Hf O O O Hf O Hf O O Hf O Hf Hf Hf O O O Hf O O Hf Hf O O Hf O O Hf Hf O O O Hf Hf O O Hf Hf O Hf O O O O Hf Hf O O Hf O O O O O O O O Pr Pr Pr Pr", "tags": "1011110001110111010111011010011010000100011100000101010010010000010101112111121121112221222121112212112211222222221122221121211112112121121212211111111111", "positions_angstrom": [[4.86, 7.05, 15.107], [4.583, 10.281, 6.195], [4.469, 6.098, 10.63], [3.527, 2.118, 11.588], [10.255, 0.087, 10.759], [8.056, 4.036, 10.223], [7.96, 3.932, 8.581], [3.571, 0.845, 5.437], [2.392, 4.998, 7.699], [3.547, 9.907, 12.212], [5.747, 6.641, 9.787], [8.272, 7.466, 12.066], [2.43, 1.911, 5.954], [2.02, 4.225, 17.253], [4.822, 2.836, 10.643], [3.086, 0.429, 9.789], [4.439, 0.126, 7.798], [0.319, 4.067, 13.282], [9.932, 1.533, 7.453], [8.316, 4.314, 11.82], [2.78, 0.637, 11.344], [4.297, 7.173, 11.819], [4.771, 2.489, 8.976], [3.628, 8.277, 12.824], [4.681, 4.463, 11.024], [3.667, 1.329, 8.6], [3.155, 6.22, 9.749], [2.744, 3.464, 5.526], [8.448, 7.494, 6.752], [9.318, 10.457, 12.079], [8.916, 6.421, 17.004], [3.612, 7.319, 6.482], [6.336, 6.433, 15.21], [7.721, 10.218, 6.014], [0.664, 5.128, 5.833], [2.115, 6.365, 8.531], [6.062, 6.389, 8.221], [1.157, 0.689, 11.412], [2.249, 4.91, 6.074], [8.604, 1.15, 8.307], [9.87, 1.815, 5.85], [8.621, 2.796, 16.342], [0.177, 9.241, 9.945], [9.058, 7.388, 10.638], [9.361, 3.34, 5.512], [0.924, 1.578, 5.385], [7.606, 2.42, 8.122], [9.434, 7.773, 8.03], [8.337, 8.736, 5.712], [10.101, 7.772, 9.489], [4.711, 6.505, 7.36], [6.071, 2.042, 11.204], [7.852, 10.403, 7.626], [7.141, 8.606, 12.088], [9.651, 4.77, 6.256], [9.295, 4.494, 7.828], [0.742, 6.641, 9.328], [6.132, 10.405, 5.668], [3.072, 6.178, 5.426], [9.948, 4.077, 11.918], [4.128, 8.732, 5.896], [7.008, 7.414, 7.446], [8.808, 6.131, 5.922], [6.715, 4.896, 8.21], [2.352, 7.602, 7.492], [2.142, 7.796, 13.202], [8.712, 0.802, 5.27], [4.776, 8.363, 14.03], [2.51, 1.845, 7.581], [9.227, 0.922, 9.792], [10.31, 5.377, 14.174], [7.63, 3.561, 13.079], [8.654, 1.648, 22.656], [3.515, 7.032, 18.469], [5.752, 10.305, 18.542], [2.516, 2.037, 14.81], [9.255, 7.845, 13.353], [8.624, 3.398, 20.702], [0.757, 7.39, 15.995], [2.127, 4.747, 15.729], [0.97, 8.634, 22.73], [1.907, 8.214, 18.17], [1.903, 5.604, 18.156], [7.854, 0.242, 14.585], [4.779, 5.136, 21.186], [8.658, 8.64, 22.666], [8.622, 10.387, 20.71], [9.902, 8.465, 18.964], [5.899, 3.389, 20.89], [3.409, 1.64, 22.668], [8.627, 6.898, 20.701], [9.724, 1.644, 19.103], [0.654, 6.892, 20.901], [9.086, 3.39, 18.336], [7.418, 0.983, 17.827], [5.771, 3.168, 16.281], [3.41, 8.631, 22.656], [7.368, 6.889, 22.282], [0.042, 2.759, 14.182], [10.034, 5.144, 21.188], [5.097, 1.664, 19.076], [3.805, 6.026, 14.389], [7.363, 3.393, 22.282], [3.375, 6.869, 20.708], [5.264, 3.495, 18.234], [1.368, 9.341, 16.568], [10.034, 8.639, 21.199], [3.369, 10.393, 20.712], [3.37, 3.38, 20.702], [3.408, 5.127, 22.662], [10.035, 1.641, 21.194], [0.968, 1.642, 22.725], [0.965, 5.142, 22.72], [7.366, 10.391, 22.29], [0.656, 1.75, 15.788], [3.373, 3.452, 17.58], [0.647, 3.391, 20.904], [2.119, 10.387, 22.3], [6.219, 8.637, 22.714], [0.648, 10.389, 20.916], [9.424, 9.739, 13.878], [0.12, 6.804, 17.988], [6.214, 5.14, 22.712], [0.647, 3.295, 17.282], [8.655, 5.148, 22.653], [1.636, 6.295, 14.47], [3.704, 0.53, 15.518], [2.911, 9.293, 15.369], [2.173, 0.712, 16.899], [2.118, 6.883, 22.293], [8.984, 10.3, 18.55], [10.141, 0.006, 16.944], [4.778, 1.641, 21.192], [4.858, 5.407, 18.968], [6.216, 1.646, 22.715], [7.326, 9.059, 18.5], [4.748, 8.578, 19.058], [4.786, 8.635, 21.19], [6.94, 1.561, 15.93], [5.894, 10.39, 20.906], [5.328, 0.191, 16.658], [2.118, 3.387, 22.291], [5.9, 6.886, 20.892], [9.889, 5.148, 19.037], [4.339, 7.226, 16.661], [5.262, 1.352, 14.34], [1.871, 4.536, 13.091], [0.548, 10.396, 14.707], [7.24, 4.214, 18.344], [7.891, 5.878, 12.274], [3.898, 3.667, 14.071], [7.24, 6.668, 18.6], [6.39, 0.249, 12.545], [8.088, 5.039, 15.0]]}, "structure_after_r2SCAN": {"cell_angstrom": [10.5, 10.5, 28.0], "elements": "Si Si Si O Si O Si O O O O Si Si Si Si O O Si O Si Si O O Si O Si O O Si O O Si O Si O Si Si O Si Si Si O O O O O O O O Si O O O O Si O O O O O O O O O O O O O O O O O O Hf Hf O O O O O O O O O Hf O O O O O O O O Hf O O O Hf O Hf O O Hf O Hf Hf Hf O O O Hf O O Hf Hf O O Hf O O Hf Hf O O O Hf Hf O O Hf Hf O Hf O O O O Hf Hf O O Hf O O O O O O O O Pr Pr Pr Pr", "tags": "1011110001110111010111011010011010000100011100000101010010010000010101112111121121112221222121112212112211222222221122221121211112112121121212211111111111", "positions_angstrom": [[5.005, 7.143, 14.857], [4.583, 10.281, 6.195], [4.481, 6.198, 10.605], [3.474, 2.285, 11.473], [10.268, 0.057, 10.772], [8.043, 4.021, 10.181], [7.96, 3.932, 8.581], [3.571, 0.845, 5.437], [2.392, 4.998, 7.699], [3.449, 10.105, 12.334], [5.778, 6.67, 9.765], [8.191, 7.53, 11.99], [2.43, 1.911, 5.954], [2.051, 4.187, 16.852], [4.8, 2.95, 10.587], [3.162, 0.423, 9.825], [4.439, 0.126, 7.798], [0.524, 4.278, 12.9], [9.932, 1.533, 7.453], [8.379, 4.398, 11.712], [2.755, 0.786, 11.333], [4.362, 7.42, 11.636], [4.771, 2.489, 8.976], [3.643, 8.405, 12.688], [4.69, 4.572, 11.035], [3.667, 1.329, 8.6], [3.162, 6.238, 9.733], [2.744, 3.464, 5.526], [8.448, 7.494, 6.752], [9.431, 10.314, 12.133], [8.908, 6.439, 16.682], [3.612, 7.319, 6.482], [6.488, 6.649, 15.166], [7.721, 10.218, 6.014], [0.664, 5.128, 5.833], [2.115, 6.365, 8.531], [6.062, 6.389, 8.221], [1.134, 0.827, 11.269], [2.249, 4.91, 6.074], [8.604, 1.15, 8.307], [9.87, 1.815, 5.85], [8.481, 3.038, 15.881], [0.206, 9.256, 9.894], [9.132, 7.378, 10.665], [9.361, 3.34, 5.512], [0.924, 1.578, 5.385], [7.606, 2.42, 8.122], [9.434, 7.773, 8.03], [8.337, 8.736, 5.712], [10.12, 7.774, 9.482], [4.711, 6.505, 7.36], [6.061, 2.247, 11.18], [7.852, 10.403, 7.626], [7.076, 8.646, 11.785], [9.651, 4.77, 6.256], [9.295, 4.494, 7.828], [0.74, 6.626, 9.31], [6.132, 10.405, 5.668], [3.072, 6.178, 5.426], [10.024, 4.399, 11.638], [4.128, 8.732, 5.896], [7.008, 7.414, 7.446], [8.808, 6.131, 5.922], [6.715, 4.896, 8.21], [2.352, 7.602, 7.492], [2.164, 7.833, 12.898], [8.712, 0.802, 5.27], [4.85, 8.534, 13.864], [2.51, 1.845, 7.581], [9.13, 0.867, 9.842], [10.514, 5.447, 13.968], [7.842, 3.529, 12.95], [8.667, 1.607, 22.156], [3.465, 6.985, 18.095], [5.716, 10.292, 18.022], [2.841, 1.94, 14.242], [9.026, 7.84, 13.396], [8.637, 3.358, 20.202], [0.782, 7.402, 15.71], [2.418, 4.674, 15.345], [0.983, 8.593, 22.23], [1.932, 8.22, 17.9], [1.888, 5.595, 17.694], [7.995, 0.335, 14.348], [4.792, 5.096, 20.686], [8.671, 8.6, 22.166], [8.634, 10.347, 20.21], [9.939, 8.526, 18.536], [5.912, 3.349, 20.39], [3.422, 1.6, 22.168], [8.64, 6.858, 20.201], [9.742, 1.584, 18.532], [0.667, 6.852, 20.401], [9.027, 3.385, 17.864], [7.4, 1.017, 17.328], [5.606, 3.249, 15.822], [3.423, 8.591, 22.156], [7.381, 6.849, 21.783], [0.347, 2.854, 13.623], [10.047, 5.104, 20.688], [5.106, 1.615, 18.594], [4.06, 6.115, 14.034], [7.376, 3.353, 21.782], [3.388, 6.829, 20.208], [5.22, 3.468, 17.809], [1.469, 9.353, 16.325], [10.047, 8.599, 20.699], [3.382, 10.352, 20.212], [3.383, 3.34, 20.203], [3.421, 5.087, 22.162], [10.048, 1.601, 20.695], [0.98, 1.602, 22.225], [0.978, 5.101, 22.22], [7.379, 10.351, 21.79], [1.069, 1.83, 15.131], [3.291, 3.343, 17.356], [0.66, 3.351, 20.404], [2.132, 10.347, 21.8], [6.232, 8.597, 22.214], [0.661, 10.348, 20.416], [9.542, 9.653, 14.117], [0.096, 6.802, 17.66], [6.226, 5.1, 22.212], [0.673, 3.29, 16.706], [8.668, 5.108, 22.153], [1.838, 6.359, 14.251], [3.868, 0.268, 14.799], [2.88, 9.068, 15.059], [2.332, 0.664, 16.363], [2.131, 6.843, 21.793], [8.938, 10.261, 18.033], [9.936, -0.472, 16.247], [4.791, 1.601, 20.692], [4.83, 5.382, 18.501], [6.229, 1.606, 22.215], [7.312, 9.062, 17.987], [4.791, 8.529, 18.577], [4.799, 8.595, 20.69], [6.931, 1.702, 15.468], [5.906, 10.35, 20.406], [5.294, 0.138, 16.142], [2.131, 3.347, 21.791], [5.913, 6.845, 20.392], [9.953, 5.048, 18.564], [4.352, 7.219, 16.346], [5.509, 1.325, 13.879], [2.058, 4.775, 12.721], [0.774, 10.534, 14.256], [7.192, 4.238, 17.924], [7.796, 5.913, 12.19], [4.156, 3.723, 13.725], [6.976, 6.692, 17.982], [7.007, 0.446, 12.182], [8.273, 5.244, 14.72]]}, "notes_on_the_results": {"known_limit": "Where our DFT code holds a lanthanide's 4f shell in the core, it uses pslibrary's PAW files with an added f projector. That projector was set by agreement with VASP, so a repeat in VASP isn't wholly independent. "}, "run_times": ["melt and quench of 2 cells with the learned potential PET-MAD, 64 runs (154 atoms): 2,975 to 7,373 s each on 4 vCPUs (AMD EPYC, Intel Xeon).", "r²SCAN relaxation in our DFT code, 128 runs (154 atoms): 126 to 710 s each on 16 vCPUs (AMD EPYC, Intel Xeon).", "HSE06 single point in our DFT code, 4 runs (154 atoms): 412 to 942 s each on 16 vCPUs (AMD EPYC, Intel Xeon)."]}